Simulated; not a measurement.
{"formula": "Ag2PtBr4", "space_group": "Cmce", "property": "Bader charges", "method": {"name": "r²SCAN+rVV10, with Bader's analysis of the density", "program": "our DFT code", "known_error": "In our tests on over 100 crystals, our DFT code's and VASP's mean charges of an element differed by 0.01 e in the median, and by about 0.3 e at most, in perchlorates, where our DFT code's match a calculation with all the electrons."}, "notes": ["A Bader charge is not an oxidation state: in a salt it's usually smaller, and in an alloy it also counts how the atoms share the space.", "Our own script averages the atoms' charges, and gives any maximum of the density on a bond between two like atoms of a non-metal or metalloid to those atoms.", "The values leave out spin–orbit coupling.", "The remaining notes are on the crystal's structure and ground state.", "r²SCAN+rVV10 puts Cu's and Ag's filled d levels too high, so such a compound's gap is typically 1 to 2 eV too narrow, and can close."], "values": {"mean_charges_e": {"Ag": 0.52, "Pt": 0.34, "Br": -0.35}, "mean_basin_volumes_Å3": {"Ag": 20.3, "Pt": 21.6, "Br": 29.8}}, "structure": {"cell": {"a": 10.503, "b": 8.354, "c": 8.345}, "sites": [["Ag", "8e", 0.25, 0.2253, 0.25], ["Pt", "4a", 0, 0, 0], ["Br", "8d", 0.2328, 0, 0], ["Br", "8f", 0, 0.1934, 0.7802]], "relaxed_in": "r²SCAN+rVV10", "starting_structure": "a calculated one, made by putting other elements into a structure from the Materials Project or the Crystallography Open Database and relaxing it with the learned potential PET-OMat"}, "ground_state": {"method": "r²SCAN+rVV10", "program": "our DFT code", "energy_above_hull_meV_per_atom": 41, "magnetic_order": "none"}, "run_times": {"this_property": ["Our DFT code, r²SCAN+rVV10 single point with Bader charges (14 atoms, 128 k-points): 10 s on 16 vCPUs (Intel Xeon)."]}}